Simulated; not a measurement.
{"formula": "LaSnF7", "space_group": "P2_1", "property": "relaxed structure and formation energy", "method": {"name": "r²SCAN", "program": "dft", "known_error": "On oxides and halides in our tests, it missed measured formation enthalpies by 0.07 eV per atom and volumes by 1% on average. Its competing phases and elements may have used any of our builds. Put on one zero, their energies agreed within 0.13 meV per atom in nine of ten, but about one magnetic run in fifty ended in another state."}, "notes": ["The values with spin–orbit coupling rest on a further run, with no atom moved. All the others leave it out.", "The hull is built from a list of measured and predicted phases of these elements, in the same method. Most of those were relaxed by a learned potential and then loosely by DFT, which in a few left the potential's cell as it was.", "A label such as F1 counts that element's sites, in the structure's order.", "The formation energy is relative to double hcp La, grey Sn and F₂ molecules.", "The gap of a halide in r²SCAN is typically 25 to 35% too narrow, by our tests."], "structure": {"cell": {"a": 6.29, "b": 5.808, "c": 8.459, "beta": 102.05}, "sites": [["La", "2a", 0.1621, 0, 0.1884], ["Sn", "2a", 0.3073, 0.0106, 0.7228], ["F", "2a", 0.0609, 0.7977, 0.7123], ["F", "2a", 0.0643, 0.6709, 0.0305], ["F", "2a", 0.1113, 0.2795, 0.7077], ["F", "2a", 0.2613, 0.001, 0.4861], ["F", "2a", 0.3588, 0.021, 0.9607], ["F", "2a", 0.4524, 0.729, 0.2739], ["F", "2a", 0.4781, 0.258, 0.2609]], "relaxed_in": "r²SCAN", "before_relaxation": {"source": "a guess, made by putting other elements into another crystal's structure, and relaxing or resizing it with learned potentials", "space_group": "P2_1", "cell": {"a": 6.208, "b": 5.878, "c": 8.453, "beta": 102.31}, "sites": [["La", "2a", 0.1605, 0, 0.1852], ["Sn", "2a", 0.3072, 0.0128, 0.7221], ["F", "2a", 0.0572, 0.8033, 0.7146], ["F", "2a", 0.0748, 0.664, 0.033], ["F", "2a", 0.1106, 0.2803, 0.7091], ["F", "2a", 0.2577, 0.0037, 0.4848], ["F", "2a", 0.3605, 0.0289, 0.9609], ["F", "2a", 0.4529, 0.7323, 0.2784], ["F", "2a", 0.4765, 0.2619, 0.2593]]}}, "values": {"formation_energy_eV_per_atom": -3.512, "energy_above_hull_meV_per_atom": 6, "cohesive_energy_eV_per_atom": 4.99, "band_gap_eV": 6.38, "gap_is_direct": true, "least_direct_gap_eV": 6.38, "density_g_per_cm3": 4.29, "volume_Å3_per_atom": 16.79, "magnetic_order": "none", "formation_energy_with_spin_orbit_eV_per_atom": -3.509, "band_gap_with_spin_orbit_eV": 6.38, "least_direct_gap_with_spin_orbit_eV": 6.38, "dimensions_of_bonding": 3, "is_polar": true, "nearest_neighbours_Å": {"Sn–F": 1.96, "La–F": 2.31}, "neighbours": {"La": "8 F at 2.31 to 2.50 Å", "Sn": "6 F (1 at 1.96, 3 at 1.97 and 2 at 1.98 Å) [SnF₆ octahedron]", "F1, F3, F4, F5, F6 and F7": "1 Sn at 1.96 to 1.98 Å and 1 La at 2.41 to 2.50 Å", "F2": "2 La at 2.31 and 2.34 Å (149° apart)"}, "lowest_mixture_of_other_formulas": [{"formula": "SnF4", "space_group": "I4/mmm", "share_of_atoms": 0.556, "formation_energy_eV_per_atom": -2.623, "structure_is_from": "the Materials Project"}, {"formula": "LaF3", "space_group": "P-3c1", "share_of_atoms": 0.444, "formation_energy_eV_per_atom": -4.508, "structure_is_from": "the Materials Project"}], "energy_above_that_mixture_meV_per_atom": -51}, "notes_on_the_results": {"notes": ["DFT reaches this structure both by itself and after a learned potential has taken the relaxation's first steps. No distortion of lower symmetry was looked for, except any that an order of spins or orbitals brings, so the crystal may be unstable against one.", "Through its 8 F, La shares corners with 2 La and 6 Sn. Through its 6 F, Sn shares corners with 6 La.", "The crystal lies 6 meV per atom above another structure of this formula, one from the Materials Project in space group P2_1/c. That structure has a formation energy of −3.517 eV per atom and 16.4 Å³ per atom, and is listed with 36 atoms in its primitive cell. On its own mesh of k-points, that structure's gap is 6.4 eV in r²SCAN. The Materials Project or the COD lists a sample in that space group.", "The relaxed crystal is itself among the listed phases, one built by analogy with a form of YSnF₇.", "No moments survive from a start with parallel spins.", "The band gap is direct, at Γ. The valence bands are as high at the zone-boundary point k = (0.5, 0, 0), to within 0.01 eV. Here k is in the reciprocal axes of the conventional cell."]}, "run_times": {"relaxation_and_ground_state": ["The learned potential PET-MAD, first guess at the structure, which DFT may not use (18 atoms): 15 s on 4 vCPUs (AMD EPYC).", "r²SCAN single point, 3 runs (18 atoms): from 9 s (24 k-points) to 24 s (36 k-points, spin-polarised) on 4 vCPUs (AMD EPYC), summing to 48 s.", "r²SCAN single point (18 atoms, 120 k-points): 13 s on 16 vCPUs (AMD EPYC).", "r²SCAN relaxation, 2 runs (18 atoms): 10 s (24 k-points, 5 steps) and 15 s (36 k-points, 7 steps) on 16 vCPUs (AMD EPYC).", "r²SCAN single point with band energies (18 atoms, 36 k-points, bands at 93 k-points): 14 s on 16 vCPUs (AMD EPYC).", "r²SCAN single point with band energies (18 atoms, 36 k-points, bands at 27 k-points): 21 s on 4 vCPUs (AMD EPYC).", "r²SCAN+SOC single point with band energies (18 atoms, 24 k-points, bands at 13 k-points): 21 s on 16 vCPUs (AMD EPYC).", "Together these used 25 vCPU-minutes."]}}